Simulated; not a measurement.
{"formula": "NaMgVCl6", "space_group": "P-31c", "property": "magnetic ground state among collinear orders", "method": {"name": "r²SCAN+U (U = 1 eV on V)", "program": "dft", "known_error": "On oxides and halides with a U in our tests, it told rightly whether a magnet has a net moment or is an antiferromagnet in 158 of 184, missed measured ordered moments by 0.3 μB on average, and gave an order to 10 of 11 that really have none. Its competing phases and elements may have used any of our builds. Put on one zero, their energies agreed within 0.13 meV per atom in nine of ten, but about one magnetic run in fifty ended in another state."}, "notes": ["The moments are spins alone, and a site's is that within a sphere whose radius is about 0.4 of its atom's shortest bond.", "In our tests on five chlorides and bromides, the gap in r²SCAN with a U was up to 1.5 eV too narrow."], "caution": "Some of these results are doubtful; see the notes after them.", "structure": {"cell": {"a": 6.315, "c": 12.161}, "sites": [["Na", "2b", 0, 0, 0], ["Mg", "2c", "1/3", "2/3", 0.25], ["V", "2d", "2/3", "1/3", 0.25], ["Cl", "12i", 0.012, 0.3639, 0.6377]], "relaxed_in": "r²SCAN+U (U = 1 eV on V)", "starting_structure": "a calculated one from the Alexandria database"}, "values": {"magnetic_order": "ferromagnetic", "kind_of_order_is_decided_in_this_method": false, "net_moment_μB_per_formula_unit": 2.0, "magnetisation_T": 0.11, "site_moments_μB": {"V": 1.76}, "list_of_orders": [{"order": "spins opposed in 2/3 of the V–V pairs at 6.32 Å and 1/3 at 7.09 Å", "energy_meV_per_magnetic_atom": 0.0}, {"order": "parallel spins", "energy_meV_per_magnetic_atom": 0}, {"order": "spins opposed in 2/3 of the V–V pairs at 6.32 Å and half at 7.09 Å", "energy_meV_per_magnetic_atom": 0.0}, {"order": "spins opposed in 2/3 of the V–V pairs at 6.32 Å and 2/3 at 7.09 Å", "energy_meV_per_magnetic_atom": 0.1}]}, "ground_state": {"method": "r²SCAN+U", "program": "dft", "energy_above_hull_meV_per_atom": 0}, "notes_on_the_results": {"notes": ["By their coarse meshes of k-points, the list's energies can be several meV off.", "The lowest orders that were compared lie within 1 meV per magnetic atom of each other, so in this method the crystal would order only below about 10 K, if at all, unless other pairs of spins couple more strongly.", "The magnetic order is undecided, since the lowest states are too close to rank with confidence. One of them has opposed spins and no net moment, and the values are for another.", "This is the lowest state found from seven collinear starts. The list's distances and energies, per V, are from rougher runs with fewer k-points, on the structure relaxed from parallel spins. With the full k-points, and relaxed only where that promised a gain, the best other state lies within 0.1 meV per V of it. The gap depends on the order: in r²SCAN+U and on the same k-points, another state, with opposed spins and no net moment, has a gap that is 0.17 eV wider. The list leaves out further states, from +0.2 up.", "The electrons with a U may settle in several states, and this is the lowest that a search found in this cell."]}}